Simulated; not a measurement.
{"material": "amorphous SiO₂/largely crystalline HfO₂ with an oxide layer of Ti, at 3.6×10¹⁴ cations/cm²", "family": "thinner and thicker dipole layers between amorphous silica and largely crystalline hafnia", "design": {"dopant": "Ti", "codopant": null, "share": 50, "cations": 4}, "added_cations_1e14_per_cm2": {"Ti": 3.63}, "method": "Learned potentials made this structure. NEP89 quenched the two films, and PET-MAD relaxed them, and then, with every mass set to 25 u, melted the middle of the stack at 5000 K, held it at 3200 K for 4.5 ps, cooled it to 1400 K in 9 ps and then to 100 K, and relaxed it. r²SCAN at 500 eV (PAW, Γ point, dipole correction) then relaxed it for up to 12 steps, towards 0.12 eV/Å. Atoms tagged 0 stayed where the potentials put them, and those tagged 2 moved as one body. The undoped stacks' and crystalline oxides' values were calculated beforehand in the DFT code, with the same PAW files. A threshold shift is the vacuum step of a blank, which is the same stack with a layer of HfO₂, less this stack's. The blank's layer has as many cations as this one. What HSE06 adds to the blank is taken from a blank with eight. No cell was tested for whether bonds still join the silica to the hafnia.", "check_against_measurements": "At this dose the method failed its check. With La, Al and Y, mean shifts from the blank were 0.165 V off, where predicting no shift gives 0.166, though the three came out in the measured order. From the stack with no layer, which wasn't the check's zero, they were 0.05 V off. The measured values were interpolated or scaled from other doses, and the other elements and quantities are unchecked at this one. Measured with Ti alone, in other stacks: about +0.25 V for 1 nm of its oxide (Maeng et al., Applied Physics Letters 96, 082905, 2010).", "limits": "There is no silicon channel, gate metal or fixed charge, and the layer was put at the interface by hand. The potentials have no explicit long-range electrostatics. PET-MAD's energies favour large dipoles more than r²SCAN's do, so it probably exaggerates differences between layers. The slab's free faces can set its gap. The melt's height is fixed by an assumed volume for each oxide, which the added thickness mostly repeats.", "note": "This is one small glass. Its step scatters from glass to glass by 0.6 to 1.2 V, depending on the layer, so only the mean of many is a prediction. A state's shares are as the DFT code divides it among the atoms, and another division would give other shares.", "zero_of_the_shifts": "The blank only adds HfO₂ to HfO₂, which should shift nothing, yet its vacuum step lies 0.21 ± 0.05 V from that of the stack with no layer, for an unknown cause. So the zero of these shifts is unsure by about that much, and those from the blank were mostly more negative than the measured ones. This layer's mean shift is negative from the blank and positive from the stack with no layer, so the calculation doesn't show which way it moves a threshold.", "threshold_shift_of_all_cells_V": {"mean": -0.083, "standard_error": 0.065, "cells": 126, "mean_from_the_stack_with_no_layer": 0.122}, "r2SCAN": {"vacuum_step_hafnia_less_silica_eV": -1.912, "slab_gap_eV": 3.084, "highest_filled_state_shares": {"Si": 0.01, "O": 0.96, "Hf": 0.02, "Ti": 0.01}, "lowest_empty_state_shares": {"Si": 0.0, "O": 0.18, "Hf": 0.03, "Ti": 0.79}, "threshold_shift_V": 0.76, "largest_force_left_eV_per_angstrom": 0.042, "dopants": {"Ti": {"effective_coordination_number": 4.52, "oxygen_bond_angstrom": 1.901, "share_of_its_oxygens_on_Si": 0.35, "share_of_its_oxygens_on_Hf": 0.65}}, "Si_O_Si_bridges": 42, "oxygens_on_one_Si": 12, "O_O_bonds": 0}, "structure_from_the_learned_potentials": {"cell_angstrom": [10.5, 10.5, 28.0], "elements": "Si O O O O Si O Si O O O O O O O O Si O O O O Si Si O Si Si Si Si O O O O O O O O O Si O O O Si Si O O O Si O Si Si Si Si O O Si O O O O O O O Si Si O O Si Si O Si O O Hf O O O Hf O O Hf O Hf Hf Hf O O O Hf Hf Hf O O O O O O O O O O O Hf O Hf Hf O O O Hf Hf O Hf O Hf O O O O O Hf Hf O O O O O Hf O O O O Hf Hf O Hf O O O O O O O Hf Hf O O O Ti O Ti O O O O Ti Ti", "tags": "111110011001101000000000011101110111111111001001100110110110101100000001212111111121211212121212122122221121111111212222212221112212211122221222111111111111", "positions_angstrom": [[2.431, 9.48, 11.073], [6.434, 4.088, 11.975], [7.716, 9.98, 12.959], [2.324, 7.985, 10.455], [3.878, 10.169, 10.617], [8.188, 0.898, 6.991], [1.486, 5.811, 5.342], [3.471, 1.489, 13.925], [0.347, 6.676, 11.696], [5.612, 6.841, 7.339], [10.018, 4.666, 8.601], [8.43, 3.608, 10.325], [10.189, 1.942, 14.237], [2.063, 1.444, 7.962], [8.788, 9.189, 10.581], [3.98, 1.221, 6.014], [5.26, 0.381, 6.584], [0.76, 6.857, 7.658], [5.217, 0.581, 8.185], [10.128, 4.132, 6.095], [8.543, 2.496, 7.318], [6.962, 6.324, 8.137], [1.515, 7.2, 6.251], [6.756, 0.891, 6.179], [4.861, 9.972, 9.293], [1.838, 6.592, 11.107], [9.412, 2.337, 10.551], [9.658, 1.019, 15.461], [9.312, 0.175, 6.017], [4.522, 2.51, 13.161], [8.232, 6.036, 11.464], [2.902, 6.109, 12.218], [3.102, 7.544, 6.465], [1.91, 9.168, 12.627], [1.681, 9.681, 15.343], [4.147, 0.025, 14.063], [6.273, 9.465, 9.909], [0.462, 1.545, 12.857], [1.413, 10.48, 10.27], [10.291, 1.737, 9.302], [6.64, 5.454, 9.531], [5.574, 3.734, 13.336], [1.259, 4.335, 6.056], [4.125, 8.691, 8.6], [1.716, 5.556, 9.877], [7.865, 5.227, 7.272], [2.407, 1.551, 6.332], [8.082, 6.888, 15.456], [9.449, 6.453, 12.441], [0.943, 5.465, 8.479], [9.067, 4.085, 7.35], [7.749, 9.167, 9.318], [9.619, 9.922, 15.095], [0.387, 9.993, 7.881], [8.761, 10.285, 11.803], [9.259, 7.885, 13.232], [1.448, 0.438, 5.636], [8.403, 1.198, 11.102], [6.524, 3.328, 14.657], [7.754, 7.709, 8.57], [0.027, 2.604, 11.721], [8.077, 10.421, 8.336], [7.4, 4.783, 10.834], [3.369, 5.865, 13.751], [0.643, 8.482, 5.699], [5.111, 9.277, 6.26], [0.287, 9.986, 6.258], [4.492, 8.036, 7.143], [2.027, 2.975, 5.598], [0.948, 0.635, 8.882], [1.867, 4.512, 7.559], [3.49, 7.23, 14.689], [8.458, 9.817, 21.119], [8.033, 8.278, 17.61], [4.578, 9.81, 22.606], [2.828, 7.962, 17.177], [0.156, 1.098, 18.684], [0.633, 7.25, 14.931], [5.897, 9.811, 18.66], [2.064, 6.313, 16.27], [8.224, 1.455, 16.123], [4.565, 8.039, 18.475], [0.624, 1.055, 22.216], [1.995, 2.981, 16.828], [7.343, 1.068, 20.836], [8.454, 4.571, 16.734], [0.728, 9.59, 18.23], [5.875, 1.063, 22.23], [7.136, 6.398, 17.3], [3.216, 6.301, 21.125], [3.361, 9.699, 19.086], [1.769, 9.803, 22.644], [5.889, 6.394, 18.889], [4.578, 6.304, 22.607], [3.381, 6.36, 19.064], [1.77, 6.3, 22.644], [8.896, 10.245, 18.805], [7.023, 6.316, 22.658], [1.773, 2.802, 22.643], [8.719, 6.175, 18.941], [4.628, 4.56, 20.642], [0.626, 8.053, 22.221], [4.624, 1.058, 20.644], [0.625, 4.553, 22.22], [9.699, 5.752, 15.362], [6.096, 1.662, 17.386], [4.581, 2.812, 22.599], [4.148, 10.095, 16.731], [4.779, 8.885, 15.067], [9.791, 8.107, 18.493], [6.081, 8.026, 13.776], [4.426, 0.892, 18.429], [2.249, 5.095, 14.616], [9.826, 4.37, 18.396], [9.871, 1.067, 20.632], [3.851, 2.843, 18.917], [9.875, 8.062, 20.637], [4.628, 8.052, 20.647], [9.828, 9.816, 22.59], [5.875, 4.563, 22.232], [8.461, 6.316, 21.125], [3.08, 4.694, 17.113], [7.346, 8.065, 20.839], [7.024, 2.814, 22.652], [7.021, 9.814, 22.649], [6.009, 4.43, 17.182], [4.538, 4.764, 18.566], [3.014, 2.161, 15.349], [2.097, 1.053, 20.828], [9.829, 6.311, 22.598], [8.847, 2.746, 18.92], [8.459, 2.817, 21.121], [3.214, 9.804, 21.127], [0.908, 3.051, 18.679], [7.334, 10.312, 17.408], [0.16, 1.461, 16.674], [9.873, 4.565, 20.636], [2.102, 8.052, 20.835], [7.346, 4.57, 20.841], [2.098, 4.552, 20.83], [0.507, 4.427, 16.486], [9.831, 2.813, 22.592], [5.877, 8.06, 22.234], [3.214, 2.804, 21.122], [0.272, 6.715, 17.42], [9.566, 5.231, 13.518], [2.331, 1.099, 17.823], [7.653, 8.632, 14.232], [5.48, 7.532, 16.694], [2.283, 9.764, 17.073], [6.744, 9.616, 15.607], [2.058, 1.442, 13.035], [10.268, 0.046, 12.515], [4.787, 5.089, 13.732], [6.991, 3.061, 16.372], [0.626, 8.942, 14.045]]}, "structure_after_r2SCAN": {"cell_angstrom": [10.5, 10.5, 28.0], "elements": "Si O O O O Si O Si O O O O O O O O Si O O O O Si Si O Si Si Si Si O O O O O O O O O Si O O O Si Si O O O Si O Si Si Si Si O O Si O O O O O O O Si Si O O Si Si O Si O O Hf O O O Hf O O Hf O Hf Hf Hf O O O Hf Hf Hf O O O O O O O O O O O Hf O Hf Hf O O O Hf Hf O Hf O Hf O O O O O Hf Hf O O O O O Hf O O O O Hf Hf O Hf O O O O O O O Hf Hf O O O Ti O Ti O O O O Ti Ti", "tags": "111110011001101000000000011101110111111111001001100110110110101100000001212111111121211212121212122122221121111111212222212221112212211122221222111111111111", "positions_angstrom": [[2.457, 9.551, 11.027], [6.5, 4.245, 11.937], [7.749, 10.171, 12.877], [2.32, 8.084, 10.366], [3.895, 10.229, 10.601], [8.188, 0.898, 6.991], [1.486, 5.811, 5.342], [3.496, 1.713, 13.761], [0.379, 6.826, 11.595], [5.612, 6.841, 7.339], [10.018, 4.666, 8.601], [8.411, 3.681, 10.232], [10.231, 2.165, 14.062], [2.063, 1.444, 7.962], [8.816, 9.248, 10.548], [3.98, 1.221, 6.014], [5.26, 0.381, 6.584], [0.76, 6.857, 7.658], [5.217, 0.581, 8.185], [10.128, 4.132, 6.095], [8.543, 2.496, 7.318], [6.962, 6.324, 8.137], [1.515, 7.2, 6.251], [6.756, 0.891, 6.179], [4.861, 9.972, 9.293], [1.866, 6.689, 11.021], [9.418, 2.429, 10.427], [9.717, 1.283, 15.315], [9.312, 0.175, 6.017], [4.554, 2.726, 13.015], [8.284, 6.162, 11.304], [2.962, 6.255, 12.113], [3.102, 7.544, 6.465], [1.959, 9.275, 12.575], [1.72, 9.982, 15.184], [4.165, 0.25, 13.88], [6.272, 9.451, 9.909], [0.501, 1.717, 12.702], [1.416, 10.552, 10.282], [10.286, 1.755, 9.216], [6.593, 5.487, 9.505], [5.606, 3.93, 13.255], [1.259, 4.335, 6.056], [4.125, 8.691, 8.6], [1.739, 5.588, 9.858], [7.865, 5.227, 7.272], [2.407, 1.551, 6.332], [8.138, 7.166, 15.312], [9.464, 6.629, 12.302], [0.943, 5.465, 8.479], [9.067, 4.085, 7.35], [7.747, 9.17, 9.307], [9.666, 10.178, 15.015], [0.387, 9.993, 7.881], [8.801, 10.396, 11.715], [9.261, 8.059, 13.086], [1.448, 0.438, 5.636], [8.43, 1.293, 11.005], [6.565, 3.545, 14.561], [7.754, 7.709, 8.57], [0.056, 2.747, 11.555], [8.077, 10.421, 8.336], [7.435, 4.878, 10.765], [3.415, 6.057, 13.647], [0.643, 8.482, 5.699], [5.111, 9.277, 6.26], [0.287, 9.986, 6.258], [4.492, 8.036, 7.143], [2.027, 2.975, 5.598], [0.948, 0.635, 8.882], [1.867, 4.512, 7.559], [3.538, 7.442, 14.554], [8.54, 10.189, 20.912], [8.113, 8.614, 17.415], [4.659, 10.182, 22.398], [2.957, 8.331, 16.946], [0.267, 1.425, 18.5], [0.682, 7.508, 14.77], [5.977, 10.164, 18.463], [2.142, 6.652, 16.128], [8.289, 1.741, 15.965], [4.654, 8.398, 18.288], [0.705, 1.428, 22.009], [2.048, 3.324, 16.616], [7.425, 1.44, 20.629], [8.516, 4.879, 16.576], [0.831, 9.932, 18.064], [5.956, 1.435, 22.023], [7.21, 6.704, 17.151], [3.297, 6.673, 20.918], [3.437, 10.054, 18.883], [1.85, 10.175, 22.437], [5.968, 6.751, 18.733], [4.659, 6.677, 22.4], [3.44, 6.725, 18.849], [1.852, 6.673, 22.437], [8.986, 10.586, 18.604], [7.104, 6.689, 22.451], [1.854, 3.174, 22.436], [8.8, 6.536, 18.741], [4.709, 4.933, 20.435], [0.707, 8.426, 22.014], [4.705, 1.43, 20.437], [0.706, 4.926, 22.013], [9.763, 6.017, 15.193], [6.179, 2.013, 17.237], [4.662, 3.185, 22.392], [4.23, 10.462, 16.541], [4.804, 9.147, 14.919], [9.873, 8.467, 18.294], [6.079, 8.231, 13.642], [4.51, 1.25, 18.234], [2.271, 5.33, 14.517], [9.902, 4.709, 18.228], [9.952, 1.44, 20.425], [3.935, 3.203, 18.725], [9.956, 8.434, 20.43], [4.709, 8.425, 20.44], [9.909, 10.189, 22.383], [5.956, 4.935, 22.025], [8.542, 6.689, 20.918], [3.145, 5.022, 16.936], [7.427, 8.437, 20.632], [7.105, 3.186, 22.445], [7.102, 10.187, 22.442], [6.083, 4.777, 17.018], [4.603, 5.118, 18.364], [3.044, 2.419, 15.165], [2.178, 1.425, 20.621], [9.911, 6.684, 22.391], [8.874, 3.129, 18.735], [8.54, 3.19, 20.914], [3.295, 10.176, 20.92], [0.978, 3.378, 18.486], [7.414, 10.607, 17.196], [0.228, 1.776, 16.499], [9.954, 4.937, 20.429], [2.183, 8.424, 20.628], [7.427, 4.942, 20.634], [2.179, 4.925, 20.623], [0.544, 4.754, 16.332], [9.913, 3.185, 22.385], [5.958, 8.433, 22.027], [3.295, 3.177, 20.915], [0.391, 7.079, 17.276], [9.569, 5.417, 13.394], [2.417, 1.458, 17.639], [7.653, 8.812, 14.114], [5.549, 7.836, 16.531], [2.37, 10.123, 16.89], [6.756, 9.89, 15.431], [2.094, 1.632, 12.871], [10.314, 0.191, 12.428], [4.834, 5.287, 13.663], [7.08, 3.37, 16.266], [0.652, 9.188, 13.931]]}, "run_times": ["melt and quench of 2 cells with the learned potential PET-MAD, 64 runs (156 atoms): 2,020 to 5,730 s each on 4 vCPUs (AMD EPYC, Intel Xeon).", "r²SCAN relaxation, 128 runs (156 atoms): 102 to 724 s each on 16 vCPUs (AMD EPYC, Intel Xeon).", "HSE06 single point, 4 runs (156 atoms): 364 to 575 s each on 16 vCPUs (AMD EPYC)."]}